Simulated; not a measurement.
{"formula": "BaAgBiSe3", "space_group": "P2_1/m", "property": "refractive index and optical absorption", "method": {"name": "r²SCAN with spin–orbit coupling, by independent particles, with the shift that would give HSE06's gap without the coupling, and without excitons, local fields or phonons", "program": "dft", "known_error": "In our tests it missed 15 measured gaps of compounds of Tl, Pb or Bi by 0.4 eV on average, mostly too low, and eight refractive indices were 4% too high."}, "notes": ["Each transition is smeared by 0.1 eV, which limits how well an onset is placed.", "The remaining notes are on the crystal's structure and ground state.", "r²SCAN+rVV10 puts Cu's and Ag's filled d levels too high, so such a compound's gap is typically 0.6 to 1.1 eV too narrow, and can close.", "With spin–orbit coupling a gap in r²SCAN+rVV10 is usually too narrow, so it needn't be nearer the real one than the gap without."], "caution": "Some of these results are doubtful; see the notes after them.", "structure": {"cell": {"a": 8.703, "b": 4.304, "c": 9.486, "beta": 105.05}, "sites": [["Ag", "2e", 0.0828, 0.25, 0.0867], ["Ba", "2e", 0.2004, 0.25, 0.7516], ["Bi", "2e", 0.6769, 0.25, 0.6541], ["Se", "2e", 0.1002, 0.25, 0.3778], ["Se", "2e", 0.5547, 0.25, 0.3395], ["Se", "2e", 0.7536, 0.25, 0.9782]], "relaxed_in": "r²SCAN+rVV10", "starting_structure": "a calculated one from the Alexandria database"}, "values": {"refractive_index_at_long_wavelengths": 3.1, "electronic_permittivity": 9.58, "refractive_index_at_589_nm": 3.85, "refractive_index_at_589_nm_by_polarisation": {"at 34° from c": 3.67, "at 49° from a": 3.79, "along b": 4.09}, "birefringence_at_long_wavelengths": 0.175, "birefringence_at_589_nm": 0.416, "abbe_number": null, "onset_of_direct_absorption_at_1_per_μm_eV": 1.42, "onset_above_band_gap_eV": 0.39, "onset_of_direct_absorption_at_10_per_μm_eV": 2.11, "direct_absorption_at_589_nm_per_μm": 9.9, "efficiency_of_an_ideal_solar_cell_0.5_μm_thick_by_direct_absorption_percent": 22.9}, "ground_state": {"method": "r²SCAN+rVV10", "program": "dft", "energy_above_hull_meV_per_atom": 8, "magnetic_order": "none"}, "notes_on_the_results": {"notes": ["Every transition is moved up by 0.40 eV, which without the coupling would make the least direct gap 1.65 eV, as in HSE06. The coupling narrows r²SCAN's least direct gap by 0.54 eV, to 0.71 eV, which the shift makes 1.10 eV. It narrows r²SCAN's band gap by 0.55 eV, and the same change turns the 1.58 eV in HSE06 into 1.03 eV.", "Direct absorption that is under 1 per μm, but can still matter in a thick piece, begins at the least direct gap of 1.10 eV.", "Some polarisation reaches 1 per μm at 1.38 eV, and at 1.46 eV all of them do, a spread of 0.08 eV. The first polarisation lies along b and the last nearly perpendicular to the bc plane, 90° apart.", "Up to 8 eV, the mean ε₂, smoothed, has peaks of 11 at 3.0 eV and 12 at 4.4 eV.", "Light of 589 nm lies above the direct gap, so the index there is the real part of a complex one, which we haven't tested and which can change fast with the wavelength. The mean index rises by 0.1949 from 656 to 486 nm, for an Abbe number of 14.7, which doesn't count, since the crystal absorbs at or near those wavelengths.", "Sunlight (AM1.5G) offers 46.7 mA/cm² above the band gap of 1.03 eV, of which a film 500 nm thick on a mirror, with no reflection at its front, absorbs 34.0 by direct transitions. With only the radiative loss of a perfect absorber with that gap, a film's efficiency would be 22.9%.", "Without the coupling, by the same functional and shift, absorption would reach 1 per μm at 2.21 eV, which is 0.63 eV above its band gap of 1.58 eV; the spread between polarisations would be 0.33 eV; at 589 nm the absorption would be 0.81 per μm and the index 3.41; a film's efficiency would be 16.4%."]}, "run_times": {"this_property": ["r²SCAN single point, 2 runs (12 atoms): 16 s (30 k-points) and 25 s (120 k-points) on 4 vCPUs (AMD EPYC).", "r²SCAN single point with band energies (12 atoms, 30 k-points, bands at 73 k-points): 14 s on 16 vCPUs (AMD EPYC).", "r²SCAN single point with band energies (12 atoms, 30 k-points, bands at 45 k-points): 26 s on 4 vCPUs (AMD EPYC).", "HSE06 single point with band energies (12 atoms, 48 k-points, bands at 3 k-points): 31 s on 16 vCPUs (AMD EPYC).", "r²SCAN+SOC single point with band energies (12 atoms, 30 k-points, with a search for the band edges over many further k-points): 20 s on 16 vCPUs (AMD EPYC).", "r²SCAN+SOC single point with independent-particle optics (12 atoms, 80 k-points, 640-point k-mesh for the optics, 142 empty bands): 76 min on 16 vCPUs (AMD EPYC).", "r²SCAN single point with independent-particle optics (12 atoms, 80 k-points, 640-point k-mesh for the optics, 71 empty bands): 1.9 min on 16 vCPUs (AMD EPYC).", "r²SCAN single point with independent-particle optics (12 atoms, 48 k-points, 71 empty bands): 18 min on 4 vCPUs (AMD EPYC).", "Together these used 22 vCPU-hours."]}}